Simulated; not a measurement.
{"formula": "Pd6PtAu", "space_group": "C2/m", "property": "orbital make-up of the electronic states", "method": {"name": "r²SCAN, with Löwdin's projections of the states", "program": "our DFT code", "known_error": "In our tests on 61 crystals, our DFT code and VASP agreed within 0.05 eV on a centre and 1 point on a share nine times in ten, but another choice of orbitals often changes a share by 10 to 60% of itself, and typically moves a centre by 0.1 eV, or by 0.3 for an early metal's d and 0.7 for a metal's p."}, "notes": ["Our DFT code projects the states on free atoms' orbitals, made orthogonal by Löwdin's method, and our own script averages over energy, so counts and shares are approximate.", "A shell's centre is the mean energy of the middle 80% of its filled states, over all its element's atoms, and its marks are the means around their 10% and 90% points. Its count includes its share of the bonds, so a formally empty shell has one too.", "Energies are from the Fermi level, and states are counted down to −12 eV. A shell may have gaps between its marks, so its centre is a mean and needn't be a level. Weight in a distant band can pull a mark far out, and the centre too.", "Densities of states are of both spins, and are converged to about 5%, except beside narrow peaks and in dips. Those at the Fermi level are averaged over about 0.1 eV, so beside a steep edge they take in its tail.", "The rest of the states lies in shells that aren't named, such as most elements' outer s, or in no orbital, as between the atoms. Most metals' empty p shells aren't projected on, so their neighbours' counts and shares take in part of that weight.", "These states are calculated without spin–orbit coupling, which would split Au 5d and Pt 5d.", "The remaining notes are on the crystal's structure and ground state.", "The magnetic orders were compared without spin–orbit coupling, which is strong on Pt, and can change which is lowest."], "caution": "The crystal's structure or ground state is in some doubt; see the notes after the results.", "values": {"filled_shells": {"Pd 4d": {"electrons_per_atom": 9.3, "centre_eV": -2.5, "lower_mark_eV": -4.9, "upper_mark_eV": -0.5}, "Pt 5d": {"electrons_per_atom": 8.9, "centre_eV": -2.96, "lower_mark_eV": -5.0, "upper_mark_eV": -0.5}, "Au 5d": {"electrons_per_atom": 9.7, "centre_eV": -4.05, "lower_mark_eV": -5.4, "upper_mark_eV": -1.3}}, "states_at_the_fermi_level_per_eV_per_atom": 1.25, "mean_states_per_eV_per_atom_in_ranges_from_the_fermi_level": {"−1.5 to 0 eV": 1.73, "−0.3 to 0 eV": 1.64, "0 to 0.3 eV": 0.96, "0 to 1.5 eV": 0.44}, "shares_at_the_fermi_level_percent": {"Pd 4d": 77, "Pt 5d": 14, "Au 5d": 4, "the rest": 6}, "states_at_the_fermi_level_per_eV_per_atom_of_its_element": {"Pd 4d": 1.27, "Pt 5d": 1.41, "Au 5d": 0.37}}, "structure": {"cell": {"a": 8.822, "b": 3.936, "c": 7.873, "beta": 116.42}, "sites": [["Pd", "4i", 0.249, 0, 0.3723], ["Pd", "4i", 0.2494, 0, 0.8772], ["Pd", "4i", 0.4984, 0, 0.7546], ["Pt", "2a", 0, 0, 0], ["Au", "2c", 0, 0, 0.5]], "relaxed_in": "r²SCAN", "starting_structure": "a calculated one from the Alexandria database"}, "ground_state": {"method": "r²SCAN", "program": "our DFT code", "energy_above_hull_meV_per_atom": 8, "magnetic_order": "ferromagnetic"}, "notes_on_the_results": {"notes": ["Within 1.5 eV of the Fermi level the density of states, per eV and atom and averaged over about 0.1 eV, is highest (2.04) at −0.40 eV. Within 1.5 eV of the Fermi level it is lowest (0.24) at +1.05 eV.", "The remaining notes are on the crystal's structure and ground state.", "DFT often gives a metal weak moments that the real one lacks, so this one's may not be real.", "Spin–orbit coupling takes the ground state's largest spin moment from 0.53 to 0.32 μB."]}, "run_times": {"this_property": ["Our DFT code, r²SCAN single point with density of states (8 atoms, 10×10×10 k-mesh, 19×19×19 k-mesh for the density of states, spin-polarised): 4.1 min on 16 vCPUs (Intel Xeon)."]}}